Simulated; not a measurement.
{"material": "amorphous La₀.₅Ta₀.₅O₁.₂₂N₀.₅₂ on 4H-SiC", "family": "amorphous insulators on GaN and silicon carbide", "design": {"channel": "4H-SiC", "host": "Ta", "guest": "La", "share": 0.5, "nitrogen": 0.3}, "what": "one periodic stack of amorphous La₀.₅Ta₀.₅O₁.₂₂N₀.₅₂ and 4H-SiC(0001), with two interfaces", "formula": "La16Ta16C120H24N20O46Si120", "method": "Quenched from the melt with the learned potential PET-MAD, and partly relaxed in r²SCAN with the channel's inner planes held. The barriers use this stack's line-up, HSE06 edges for the channel, and dielectric-dependent PBE0 edges for the vibrating glass. The channel is two mirrored halves, whose backs are capped with hydrogen and face each other across a gap.", "check_against_measurements": {"summary": "Barriers for holes were compared with 18 photoemission values from three groups, mostly of simple oxides on GaN. A change of insulator within one group's values was 0.63 eV off, against 1.03 eV for predicting no change, but among the metal oxides alone it was hardly better than predicting no change. Barriers for electrons failed the same check (1.6 eV off, no better than no change), and oxynitrides, the interface's own dipole and the other properties are unchecked.", "properties": {"barrier for holes": {"bar": "missed, with an error in a change of 0.63 eV, where 0.5 was allowed and predicting no change gives 1.03", "least_change_taken_as_resolved": "0.65 eV"}}, "failed": {"barrier for electrons": "an error in a change of 1.63 eV, against a bar of 0.50 and 1.60 for predicting no change"}}, "known_limit": "Against 12 measured cases on GaN and SiC, ten of this method's conduction edges were within about 0.8 eV, as often high as low. MgO's was about 3 eV too low, and that of an oxide of Al and Ti 1.5 eV too high. So a change in the barrier for electrons between insulators was no better than predicting none.", "caveats": ["By our own rule, a cell is partly crystallised if its cations' strongest Bragg peak is over half a perfect crystal's. Glassy ones have 0.15 to 0.4 of it, and some lie between.", "The hybrid's gaps of these glasses can miss those of real films by about 2 eV either way. Silica's is 9.9 eV against a measured 8.9 (Afanas'ev and Stesmans, 2000), and MgO's barriers on GaN are 2.3 eV for holes and 0.1 for electrons, against a measured 1.2 and 2.8 (Supardan and colleagues, 2019)."], "quench_ps": 13.8, "partly_crystallised": false, "strongest_bragg_peak_of_the_cations": 0.346, "barriers_ev": {"electrons": 0.178, "holes": 0.941}, "r2scan_gap_at_one_k_point_ev": 1.025, "largest_force_left_ev_angstrom": 0.145, "structure_from_learned_potential": {"lattice_angstrom": [[9.228, 5.328, 0.0], [-9.228, 5.328, 0.0], [0.0, 0.0, 44.599]], "sites_fractional": [["Si", 0.9933, 0.4957, 0.615], ["Si", 0.1634, 0.8317, 0.6141], ["Si", 0.9984, 0.9994, 0.6149], ["Si", 0.1619, 0.3331, 0.6156], ["Si", 0.3321, 0.6669, 0.6133], ["Si", 0.3281, 0.1655, 0.615], ["Si", 0.4996, 0.4987, 0.6141], ["Si", 0.6647, 0.8326, 0.6153], ["Si", 0.4963, 0.0004, 0.6135], ["Si", 0.6637, 0.3319, 0.615], ["Si", 0.8317, 0.6659, 0.6135], ["Si", 0.8318, 0.1648, 0.6147], ["C", 0.1625, 0.6642, 0.6006], ["C", 0.3295, 0.999, 0.6], ["C", 0.1637, 0.167, 0.6004], ["C", 0.332, 0.4988, 0.601], ["C", 0.4988, 0.8347, 0.6003], ["C", 0.4965, 0.3309, 0.6004], ["C", 0.6648, 0.6658, 0.6002], ["C", 0.8317, 0.9982, 0.6005], ["C", 0.6644, 0.1659, 0.6005], ["C", 0.8294, 0.4985, 0.6001], ["C", 0.998, 0.8324, 0.6], ["C", 0.9973, 0.3327, 0.6002], ["Si", 0.1661, 0.6661, 0.5581], ["Si", 0.3325, 0.0001, 0.5579], ["Si", 0.166, 0.1668, 0.5583], ["Si", 0.333, 0.4998, 0.5582], ["Si", 0.4999, 0.8336, 0.5579], ["Si", 0.4994, 0.3329, 0.5582], ["Si", 0.6666, 0.6665, 0.558], ["Si", 0.8332, 0.9997, 0.5583], ["Si", 0.6664, 0.1668, 0.5582], ["Si", 0.8325, 0.4995, 0.558], ["Si", 0.9997, 0.8333, 0.5579], ["Si", 0.9995, 0.333, 0.5583], ["C", 0.1667, 0.5, 0.544], ["C", 0.3333, 0.8333, 0.544], ["C", 0.1667, 1.0, 0.544], ["C", 0.3333, 0.3333, 0.544], ["C", 0.5, 0.6667, 0.544], ["C", 0.5, 0.1667, 0.544], ["C", 0.6667, 0.5, 0.544], ["C", 0.8333, 0.8333, 0.544], ["C", 0.6667, 1.0, 0.544], ["C", 0.8333, 0.3333, 0.544], ["C", 0.0, 0.6667, 0.544], ["C", 0.0, 0.1667, 0.544], ["Si", 0.1667, 0.5, 0.5015], ["Si", 0.3333, 0.8333, 0.5015], ["Si", 0.1667, 1.0, 0.5015], ["Si", 0.3333, 0.3333, 0.5015], ["Si", 0.5, 0.6667, 0.5015], ["Si", 0.5, 0.1667, 0.5015], ["Si", 0.6667, 0.5, 0.5015], ["Si", 0.8333, 0.8333, 0.5015], ["Si", 0.6667, 1.0, 0.5015], ["Si", 0.8333, 0.3333, 0.5015], ["Si", 0.0, 0.6667, 0.5015], ["Si", 0.0, 0.1667, 0.5015], ["C", 0.1667, 0.6667, 0.4874], ["C", 0.3333, 0.0, 0.4874], ["C", 0.1667, 0.1667, 0.4874], ["C", 0.3333, 0.5, 0.4874], ["C", 0.5, 0.8333, 0.4874], ["C", 0.5, 0.3333, 0.4874], ["C", 0.6667, 0.6667, 0.4874], ["C", 0.8333, 0.0, 0.4874], ["C", 0.6667, 0.1667, 0.4874], ["C", 0.8333, 0.5, 0.4874], ["C", 0.0, 0.8333, 0.4874], ["C", 0.0, 0.3333, 0.4874], ["Si", 0.1667, 0.6667, 0.4451], ["Si", 0.3333, 0.0, 0.4451], ["Si", 0.1667, 0.1667, 0.4451], ["Si", 0.3333, 0.5, 0.4451], ["Si", 0.5, 0.8333, 0.4451], ["Si", 0.5, 0.3333, 0.4451], ["Si", 0.6667, 0.6667, 0.4451], ["Si", 0.8333, 0.0, 0.4451], ["Si", 0.6667, 0.1667, 0.4451], ["Si", 0.8333, 0.5, 0.4451], ["Si", 0.0, 0.8333, 0.4451], ["Si", 0.0, 0.3333, 0.4451], ["C", 1.0, 0.5, 0.4311], ["C", 0.1667, 0.8333, 0.4311], ["C", 0.0, 0.0, 0.4311], ["C", 0.1667, 0.3333, 0.4311], ["C", 0.3333, 0.6667, 0.4311], ["C", 0.3333, 0.1667, 0.4311], ["C", 0.5, 0.5, 0.4311], ["C", 0.6667, 0.8333, 0.4311], ["C", 0.5, 1.0, 0.4311], ["C", 0.6667, 0.3333, 0.4311], ["C", 0.8333, 0.6667, 0.4311], ["C", 0.8333, 0.1667, 0.4311], ["Si", 1.0, 0.5, 0.3886], ["Si", 0.1667, 0.8333, 0.3886], ["Si", 0.0, 0.0, 0.3886], ["Si", 0.1667, 0.3333, 0.3886], ["Si", 0.3333, 0.6667, 0.3886], ["Si", 0.3333, 0.1667, 0.3886], ["Si", 0.5, 0.5, 0.3886], ["Si", 0.6667, 0.8333, 0.3886], ["Si", 0.5, 1.0, 0.3886], ["Si", 0.6667, 0.3333, 0.3886], ["Si", 0.8333, 0.6667, 0.3886], ["Si", 0.8333, 0.1667, 0.3886], ["C", 0.1667, 0.6667, 0.3745], ["C", 0.3333, 0.0, 0.3745], ["C", 0.1667, 0.1667, 0.3745], ["C", 0.3333, 0.5, 0.3745], ["C", 0.5, 0.8333, 0.3745], ["C", 0.5, 0.3333, 0.3745], ["C", 0.6667, 0.6667, 0.3745], ["C", 0.8333, 0.0, 0.3745], ["C", 0.6667, 0.1667, 0.3745], ["C", 0.8333, 0.5, 0.3745], ["C", 0.0, 0.8333, 0.3745], ["C", 0.0, 0.3333, 0.3745], ["H", 0.1667, 0.6667, 0.3505], ["H", 0.3333, 0.0, 0.3505], ["H", 0.1667, 0.1667, 0.3505], ["H", 0.3333, 0.5, 0.3505], ["H", 0.5, 0.8333, 0.3505], ["H", 0.5, 0.3333, 0.3505], ["H", 0.6667, 0.6667, 0.3505], ["H", 0.8333, 0.0, 0.3505], ["H", 0.6667, 0.1667, 0.3505], ["H", 0.8333, 0.5, 0.3505], ["H", 0.0, 0.8333, 0.3505], ["H", 0.0, 0.3333, 0.3505], ["Si", 0.004, 0.5043, 0.0001], ["Si", 0.1703, 0.8376, 0.9983], ["Si", 0.9994, 0.003, 0.0003], ["Si", 0.1692, 0.3388, 1.0], ["Si", 0.3346, 0.6733, 0.9981], ["Si", 0.3325, 0.1737, 0.9999], ["Si", 0.5009, 0.5057, 0.9977], ["Si", 0.6689, 0.8386, 0.0007], ["Si", 0.5037, 0.0081, 0.001], ["Si", 0.6697, 0.3374, 0.0013], ["Si", 0.833, 0.6674, 0.9967], ["Si", 0.8348, 0.1693, 0.0014], ["C", 0.17, 0.6722, 0.0135], ["C", 0.3346, 0.0053, 0.0135], ["C", 0.1665, 0.1709, 0.0142], ["C", 0.3357, 0.5066, 0.0129], ["C", 0.5008, 0.8382, 0.0134], ["C", 0.5016, 0.3391, 0.0135], ["C", 0.6685, 0.6701, 0.0127], ["C", 0.8337, 0.0025, 0.015], ["C", 0.6686, 0.1709, 0.0151], ["C", 0.8357, 0.5044, 0.0135], ["C", 0.0009, 0.8339, 0.0123], ["C", 0.002, 0.3364, 0.0141], ["Si", 0.1675, 0.6679, 0.0561], ["Si", 0.3332, 0.0007, 0.0562], ["Si", 0.1667, 0.1675, 0.0564], ["Si", 0.334, 0.5015, 0.0558], ["Si", 0.4997, 0.8337, 0.0563], ["Si", 0.5001, 0.3347, 0.0561], ["Si", 0.6672, 0.667, 0.0557], ["Si", 0.8334, 0.0001, 0.0569], ["Si", 0.6668, 0.1673, 0.0571], ["Si", 0.8338, 0.5014, 0.0561], ["Si", 0.9999, 0.8326, 0.0555], ["Si", 0.0005, 0.3338, 0.0565], ["C", 0.1667, 0.5, 0.0704], ["C", 0.3333, 0.8333, 0.0704], ["C", 0.1667, 1.0, 0.0704], ["C", 0.3333, 0.3333, 0.0704], ["C", 0.5, 0.6667, 0.0704], ["C", 0.5, 0.1667, 0.0704], ["C", 0.6667, 0.5, 0.0704], ["C", 0.8333, 0.8333, 0.0704], ["C", 0.6667, 1.0, 0.0704], ["C", 0.8333, 0.3333, 0.0704], ["C", 0.0, 0.6667, 0.0704], ["C", 0.0, 0.1667, 0.0704], ["Si", 0.1667, 0.5, 0.1129], ["Si", 0.3333, 0.8333, 0.1129], ["Si", 0.1667, 1.0, 0.1129], ["Si", 0.3333, 0.3333, 0.1129], ["Si", 0.5, 0.6667, 0.1129], ["Si", 0.5, 0.1667, 0.1129], ["Si", 0.6667, 0.5, 0.1129], ["Si", 0.8333, 0.8333, 0.1129], ["Si", 0.6667, 1.0, 0.1129], ["Si", 0.8333, 0.3333, 0.1129], ["Si", 0.0, 0.6667, 0.1129], ["Si", 0.0, 0.1667, 0.1129], ["C", 0.1667, 0.6667, 0.1271], ["C", 0.3333, 0.0, 0.1271], ["C", 0.1667, 0.1667, 0.1271], ["C", 0.3333, 0.5, 0.1271], ["C", 0.5, 0.8333, 0.1271], ["C", 0.5, 0.3333, 0.1271], ["C", 0.6667, 0.6667, 0.1271], ["C", 0.8333, 0.0, 0.1271], ["C", 0.6667, 0.1667, 0.1271], ["C", 0.8333, 0.5, 0.1271], ["C", 0.0, 0.8333, 0.1271], ["C", 0.0, 0.3333, 0.1271], ["Si", 0.1667, 0.6667, 0.1694], ["Si", 0.3333, 0.0, 0.1694], ["Si", 0.1667, 0.1667, 0.1694], ["Si", 0.3333, 0.5, 0.1694], ["Si", 0.5, 0.8333, 0.1694], ["Si", 0.5, 0.3333, 0.1694], ["Si", 0.6667, 0.6667, 0.1694], ["Si", 0.8333, 0.0, 0.1694], ["Si", 0.6667, 0.1667, 0.1694], ["Si", 0.8333, 0.5, 0.1694], ["Si", 0.0, 0.8333, 0.1694], ["Si", 0.0, 0.3333, 0.1694], ["C", 1.0, 0.5, 0.1834], ["C", 0.1667, 0.8333, 0.1834], ["C", 0.0, 0.0, 0.1834], ["C", 0.1667, 0.3333, 0.1834], ["C", 0.3333, 0.6667, 0.1834], ["C", 0.3333, 0.1667, 0.1834], ["C", 0.5, 0.5, 0.1834], ["C", 0.6667, 0.8333, 0.1834], ["C", 0.5, 1.0, 0.1834], ["C", 0.6667, 0.3333, 0.1834], ["C", 0.8333, 0.6667, 0.1834], ["C", 0.8333, 0.1667, 0.1834], ["Si", 1.0, 0.5, 0.2258], ["Si", 0.1667, 0.8333, 0.2258], ["Si", 0.0, 0.0, 0.2258], ["Si", 0.1667, 0.3333, 0.2258], ["Si", 0.3333, 0.6667, 0.2258], ["Si", 0.3333, 0.1667, 0.2258], ["Si", 0.5, 0.5, 0.2258], ["Si", 0.6667, 0.8333, 0.2258], ["Si", 0.5, 1.0, 0.2258], ["Si", 0.6667, 0.3333, 0.2258], ["Si", 0.8333, 0.6667, 0.2258], ["Si", 0.8333, 0.1667, 0.2258], ["C", 0.1667, 0.6667, 0.24], ["C", 0.3333, 0.0, 0.24], ["C", 0.1667, 0.1667, 0.24], ["C", 0.3333, 0.5, 0.24], ["C", 0.5, 0.8333, 0.24], ["C", 0.5, 0.3333, 0.24], ["C", 0.6667, 0.6667, 0.24], ["C", 0.8333, 0.0, 0.24], ["C", 0.6667, 0.1667, 0.24], ["C", 0.8333, 0.5, 0.24], ["C", 0.0, 0.8333, 0.24], ["C", 0.0, 0.3333, 0.24], ["H", 0.1667, 0.6667, 0.264], ["H", 0.3333, 0.0, 0.264], ["H", 0.1667, 0.1667, 0.264], ["H", 0.3333, 0.5, 0.264], ["H", 0.5, 0.8333, 0.264], ["H", 0.5, 0.3333, 0.264], ["H", 0.6667, 0.6667, 0.264], ["H", 0.8333, 0.0, 0.264], ["H", 0.6667, 0.1667, 0.264], ["H", 0.8333, 0.5, 0.264], ["H", 0.0, 0.8333, 0.264], ["H", 0.0, 0.3333, 0.264], ["La", 0.1243, 0.0033, 0.9274], ["La", 0.4675, 0.8072, 0.7616], ["O", 0.5104, 0.4979, 0.6513], ["N", 0.3708, 0.0301, 0.9146], ["O", 0.6783, 0.8409, 0.7973], ["O", 0.152, 0.9784, 0.7017], ["O", 0.1473, 0.7274, 0.8392], ["La", 0.0873, 0.0831, 0.8198], ["O", 0.8212, 0.6536, 0.9596], ["O", 0.2377, 0.3264, 0.7674], ["O", 0.7456, 0.1871, 0.9111], ["O", 0.5134, 0.0231, 0.9629], ["O", 0.822, 0.3318, 0.7094], ["N", 0.3207, 0.3078, 0.7049], ["N", 0.0071, 0.9933, 0.6534], ["N", 0.6605, 0.3383, 0.6535], ["O", 0.2234, 0.7335, 0.9002], ["N", 0.4875, 0.5766, 0.7605], ["Ta", 0.6214, 0.6692, 0.6807], ["La", 0.5583, 0.103, 0.8745], ["N", 0.9035, 0.7563, 0.8299], ["La", 0.6909, 0.4761, 0.7567], ["La", 0.9381, 0.1918, 0.8808], ["O", 0.3378, 0.947, 0.7792], ["N", 0.5622, 0.5237, 0.8194], ["La", 0.2065, 0.6223, 0.6826], ["O", 0.3373, 0.6921, 0.9608], ["Ta", 0.2289, 0.4199, 0.9229], ["N", 0.1901, 0.5211, 0.731], ["O", 0.0015, 0.151, 0.7112], ["N", 0.788, 0.2136, 0.8449], ["O", 0.5385, 0.9512, 0.8331], ["O", 0.3424, 0.6193, 0.8085], ["Ta", 0.4819, 0.1129, 0.7998], ["Ta", 0.3428, 0.4784, 0.7293], ["O", 0.8163, 0.8043, 0.7013], ["O", 0.3474, 0.8647, 0.7053], ["O", 0.9941, 0.0048, 0.9644], ["O", 0.6686, 0.326, 0.964], ["La", 0.2797, 0.1302, 0.7461], ["La", 0.8523, 0.9182, 0.7517], ["N", 0.5257, 0.8854, 0.9107], ["N", 0.452, 0.6392, 0.7004], ["La", 0.4232, 0.3651, 0.8677], ["O", 0.1914, 0.2487, 0.9023], ["La", 0.8677, 0.4694, 0.9276], ["O", 0.8329, 0.9833, 0.9125], ["O", 0.9121, 0.4899, 0.7715], ["O", 0.1896, 0.8474, 0.961], ["Ta", 0.9843, 0.8305, 0.6795], ["Ta", 0.7036, 0.724, 0.8272], ["La", 0.9757, 0.3298, 0.7527], ["O", 0.8667, 0.0086, 0.8422], ["Ta", 0.0248, 0.7691, 0.8623], ["N", 0.1542, 0.3289, 0.6537], ["La", 0.6425, 0.6739, 0.9258], ["O", 0.8235, 0.1538, 0.6504], ["O", 0.0832, 0.9759, 0.7758], ["N", 0.3947, 0.5394, 0.8989], ["O", 0.0729, 0.4243, 0.9053], ["N", 0.6466, 0.8127, 0.6527], ["Ta", 0.4979, 0.3247, 0.6811], ["O", 0.8365, 0.7074, 0.7674], ["Ta", 0.1344, 0.1827, 0.6791], ["N", 0.1662, 0.836, 0.6531], ["O", 0.6601, 0.9421, 0.7338], ["O", 0.475, 0.1579, 0.7033], ["La", 0.0462, 0.7253, 0.7867], ["O", 0.4819, 0.9983, 0.6508], ["O", 0.9789, 0.6589, 0.6997], ["O", 0.6674, 0.8505, 0.9633], ["O", 0.2572, 0.3276, 0.8301], ["O", 0.0121, 0.5074, 0.964], ["O", 0.8382, 0.6737, 0.6509], ["O", 0.1109, 0.9671, 0.87], ["O", 0.6519, 0.117, 0.7842], ["O", 0.5625, 0.3289, 0.9068], ["Ta", 0.3813, 0.4738, 0.7974], ["Ta", 0.3253, 0.9832, 0.6771], ["N", 0.6534, 0.4942, 0.7011], ["O", 0.4999, 0.5149, 0.961], ["N", 0.3328, 0.1825, 0.9611], ["Ta", 0.4889, 0.1947, 0.9405], ["La", 0.6871, 0.07, 0.6898], ["La", 0.3765, 0.7121, 0.8622], ["O", 0.8214, 0.1571, 0.965], ["O", 0.9139, 0.1277, 0.788], ["O", 0.4319, 0.1607, 0.8384], ["N", 0.9763, 0.4915, 0.6528], ["Ta", 0.749, 0.0663, 0.8178], ["N", 0.3292, 0.1656, 0.6536], ["O", 0.6286, 0.7362, 0.8633], ["N", 0.4795, 0.2566, 0.7771], ["Ta", 0.7035, 0.0126, 0.9351], ["Ta", 0.3419, 0.8406, 0.9315], ["Ta", 0.8311, 0.4687, 0.6811], ["O", 0.9005, 0.6613, 0.894], ["O", 0.1783, 0.3511, 0.9632]]}, "structure_after_r2scan": {"lattice_angstrom": [[9.228, 5.328, 0.0], [-9.228, 5.328, 0.0], [0.0, 0.0, 44.599]], "sites_fractional": [["Si", 0.9916, 0.4907, 0.6159], ["Si", 0.1637, 0.8305, 0.6147], ["Si", 0.9983, 0.9966, 0.6156], ["Si", 0.1596, 0.3286, 0.6165], ["Si", 0.3335, 0.6651, 0.6064], ["Si", 0.3282, 0.1632, 0.6153], ["Si", 0.5023, 0.4964, 0.6143], ["Si", 0.6663, 0.8298, 0.616], ["Si", 0.4966, 0.9996, 0.6133], ["Si", 0.6641, 0.3291, 0.6153], ["Si", 0.8321, 0.663, 0.6136], ["Si", 0.8303, 0.1609, 0.6155], ["C", 0.1631, 0.6616, 0.6012], ["C", 0.3298, 0.9972, 0.6001], ["C", 0.1637, 0.165, 0.6008], ["C", 0.3324, 0.4962, 0.6017], ["C", 0.5005, 0.8336, 0.6003], ["C", 0.4969, 0.3291, 0.6006], ["C", 0.6653, 0.6638, 0.6004], ["C", 0.8314, 0.9956, 0.6009], ["C", 0.6647, 0.1636, 0.6006], ["C", 0.8302, 0.4964, 0.6002], ["C", 0.9983, 0.83, 0.6002], ["C", 0.9965, 0.3292, 0.6007], ["Si", 0.1654, 0.6657, 0.5575], ["Si", 0.3325, 0.0003, 0.558], ["Si", 0.1654, 0.1661, 0.5586], ["Si", 0.3329, 0.4984, 0.5576], ["Si", 0.5011, 0.8343, 0.5572], ["Si", 0.4998, 0.3324, 0.5584], ["Si", 0.6672, 0.6663, 0.5582], ["Si", 0.8335, 0.9991, 0.5587], ["Si", 0.6665, 0.1667, 0.5583], ["Si", 0.8322, 0.4986, 0.5582], ["Si", 0.9998, 0.8334, 0.5581], ["Si", 0.9987, 0.3317, 0.5586], ["C", 0.1667, 0.5, 0.544], ["C", 0.3333, 0.8333, 0.544], ["C", 0.1667, 1.0, 0.544], ["C", 0.3333, 0.3333, 0.544], ["C", 0.5, 0.6667, 0.544], ["C", 0.5, 0.1667, 0.544], ["C", 0.6667, 0.5, 0.544], ["C", 0.8333, 0.8333, 0.544], ["C", 0.6667, 1.0, 0.544], ["C", 0.8333, 0.3333, 0.544], ["C", 0.0, 0.6667, 0.544], ["C", 0.0, 0.1667, 0.544], ["Si", 0.1667, 0.5, 0.5015], ["Si", 0.3333, 0.8333, 0.5015], ["Si", 0.1667, 1.0, 0.5015], ["Si", 0.3333, 0.3333, 0.5015], ["Si", 0.5, 0.6667, 0.5015], ["Si", 0.5, 0.1667, 0.5015], ["Si", 0.6667, 0.5, 0.5015], ["Si", 0.8333, 0.8333, 0.5015], ["Si", 0.6667, 1.0, 0.5015], ["Si", 0.8333, 0.3333, 0.5015], ["Si", 0.0, 0.6667, 0.5015], ["Si", 0.0, 0.1667, 0.5015], ["C", 0.1667, 0.6667, 0.4874], ["C", 0.3333, 0.0, 0.4874], ["C", 0.1667, 0.1667, 0.4874], ["C", 0.3333, 0.5, 0.4874], ["C", 0.5, 0.8333, 0.4874], ["C", 0.5, 0.3333, 0.4874], ["C", 0.6667, 0.6667, 0.4874], ["C", 0.8333, 0.0, 0.4874], ["C", 0.6667, 0.1667, 0.4874], ["C", 0.8333, 0.5, 0.4874], ["C", 0.0, 0.8333, 0.4874], ["C", 0.0, 0.3333, 0.4874], ["Si", 0.1667, 0.6667, 0.4451], ["Si", 0.3333, 0.0, 0.4451], ["Si", 0.1667, 0.1667, 0.4451], ["Si", 0.3333, 0.5, 0.4451], ["Si", 0.5, 0.8333, 0.4451], ["Si", 0.5, 0.3333, 0.4451], ["Si", 0.6667, 0.6667, 0.4451], ["Si", 0.8333, 0.0, 0.4451], ["Si", 0.6667, 0.1667, 0.4451], ["Si", 0.8333, 0.5, 0.4451], ["Si", 0.0, 0.8333, 0.4451], ["Si", 0.0, 0.3333, 0.4451], ["C", 1.0, 0.5, 0.4311], ["C", 0.1667, 0.8333, 0.4311], ["C", 0.0, 0.0, 0.4311], ["C", 0.1667, 0.3333, 0.4311], ["C", 0.3333, 0.6667, 0.4311], ["C", 0.3333, 0.1667, 0.4311], ["C", 0.5, 0.5, 0.4311], ["C", 0.6667, 0.8333, 0.4311], ["C", 0.5, 1.0, 0.4311], ["C", 0.6667, 0.3333, 0.4311], ["C", 0.8333, 0.6667, 0.4311], ["C", 0.8333, 0.1667, 0.4311], ["Si", 1.0, 0.5, 0.3886], ["Si", 0.1667, 0.8333, 0.3886], ["Si", 0.0, 0.0, 0.3886], ["Si", 0.1667, 0.3333, 0.3886], ["Si", 0.3333, 0.6667, 0.3886], ["Si", 0.3333, 0.1667, 0.3886], ["Si", 0.5, 0.5, 0.3886], ["Si", 0.6667, 0.8333, 0.3886], ["Si", 0.5, 1.0, 0.3886], ["Si", 0.6667, 0.3333, 0.3886], ["Si", 0.8333, 0.6667, 0.3886], ["Si", 0.8333, 0.1667, 0.3886], ["C", 0.1667, 0.6667, 0.3745], ["C", 0.3333, 0.0, 0.3745], ["C", 0.1667, 0.1667, 0.3745], ["C", 0.3333, 0.5, 0.3745], ["C", 0.5, 0.8333, 0.3745], ["C", 0.5, 0.3333, 0.3745], ["C", 0.6667, 0.6667, 0.3745], ["C", 0.8333, 0.0, 0.3745], ["C", 0.6667, 0.1667, 0.3745], ["C", 0.8333, 0.5, 0.3745], ["C", 0.0, 0.8333, 0.3745], ["C", 0.0, 0.3333, 0.3745], ["H", 0.1667, 0.6667, 0.3505], ["H", 0.3333, 0.0, 0.3505], ["H", 0.1667, 0.1667, 0.3505], ["H", 0.3333, 0.5, 0.3505], ["H", 0.5, 0.8333, 0.3505], ["H", 0.5, 0.3333, 0.3505], ["H", 0.6667, 0.6667, 0.3505], ["H", 0.8333, 0.0, 0.3505], ["H", 0.6667, 0.1667, 0.3505], ["H", 0.8333, 0.5, 0.3505], ["H", 0.0, 0.8333, 0.3505], ["H", 0.0, 0.3333, 0.3505], ["Si", 0.0044, 0.5028, 0.0009], ["Si", 0.1707, 0.8359, 0.9986], ["Si", 0.0003, 0.0015, 0.0005], ["Si", 0.1691, 0.3371, 0.0002], ["Si", 0.3347, 0.6719, 0.9987], ["Si", 0.3333, 0.1719, 1.0], ["Si", 0.5005, 0.504, 0.9984], ["Si", 0.6694, 0.837, 0.0012], ["Si", 0.5039, 0.0056, 0.0012], ["Si", 0.6697, 0.3351, 0.0018], ["Si", 0.8332, 0.6654, 0.9974], ["Si", 0.8349, 0.1672, 0.0016], ["C", 0.17, 0.6708, 0.014], ["C", 0.3352, 0.0037, 0.0136], ["C", 0.1673, 0.1697, 0.0142], ["C", 0.3353, 0.5051, 0.0133], ["C", 0.5016, 0.8368, 0.0137], ["C", 0.502, 0.3377, 0.0137], ["C", 0.6686, 0.6688, 0.0131], ["C", 0.8346, 0.0012, 0.0152], ["C", 0.6688, 0.1689, 0.0153], ["C", 0.8356, 0.5023, 0.0139], ["C", 0.0015, 0.8327, 0.0126], ["C", 0.0018, 0.3345, 0.0143], ["Si", 0.1675, 0.6676, 0.0562], ["Si", 0.3333, 0.0004, 0.0562], ["Si", 0.1669, 0.1672, 0.0564], ["Si", 0.3338, 0.5013, 0.0559], ["Si", 0.4998, 0.8336, 0.0563], ["Si", 0.5001, 0.3343, 0.0562], ["Si", 0.6672, 0.6667, 0.0558], ["Si", 0.8336, 0.9999, 0.0569], ["Si", 0.6668, 0.1668, 0.057], ["Si", 0.8337, 0.5009, 0.0562], ["Si", 0.0, 0.8323, 0.0556], ["Si", 0.0004, 0.3333, 0.0565], ["C", 0.1667, 0.5, 0.0704], ["C", 0.3333, 0.8333, 0.0704], ["C", 0.1667, 1.0, 0.0704], ["C", 0.3333, 0.3333, 0.0704], ["C", 0.5, 0.6667, 0.0704], ["C", 0.5, 0.1667, 0.0704], ["C", 0.6667, 0.5, 0.0704], ["C", 0.8333, 0.8333, 0.0704], ["C", 0.6667, 1.0, 0.0704], ["C", 0.8333, 0.3333, 0.0704], ["C", 0.0, 0.6667, 0.0704], ["C", 0.0, 0.1667, 0.0704], ["Si", 0.1667, 0.5, 0.1129], ["Si", 0.3333, 0.8333, 0.1129], ["Si", 0.1667, 1.0, 0.1129], ["Si", 0.3333, 0.3333, 0.1129], ["Si", 0.5, 0.6667, 0.1129], ["Si", 0.5, 0.1667, 0.1129], ["Si", 0.6667, 0.5, 0.1129], ["Si", 0.8333, 0.8333, 0.1129], ["Si", 0.6667, 1.0, 0.1129], ["Si", 0.8333, 0.3333, 0.1129], ["Si", 0.0, 0.6667, 0.1129], ["Si", 0.0, 0.1667, 0.1129], ["C", 0.1667, 0.6667, 0.1271], ["C", 0.3333, 0.0, 0.1271], ["C", 0.1667, 0.1667, 0.1271], ["C", 0.3333, 0.5, 0.1271], ["C", 0.5, 0.8333, 0.1271], ["C", 0.5, 0.3333, 0.1271], ["C", 0.6667, 0.6667, 0.1271], ["C", 0.8333, 0.0, 0.1271], ["C", 0.6667, 0.1667, 0.1271], ["C", 0.8333, 0.5, 0.1271], ["C", 0.0, 0.8333, 0.1271], ["C", 0.0, 0.3333, 0.1271], ["Si", 0.1667, 0.6667, 0.1694], ["Si", 0.3333, 0.0, 0.1694], ["Si", 0.1667, 0.1667, 0.1694], ["Si", 0.3333, 0.5, 0.1694], ["Si", 0.5, 0.8333, 0.1694], ["Si", 0.5, 0.3333, 0.1694], ["Si", 0.6667, 0.6667, 0.1694], ["Si", 0.8333, 0.0, 0.1694], ["Si", 0.6667, 0.1667, 0.1694], ["Si", 0.8333, 0.5, 0.1694], ["Si", 0.0, 0.8333, 0.1694], ["Si", 0.0, 0.3333, 0.1694], ["C", 1.0, 0.5, 0.1834], ["C", 0.1667, 0.8333, 0.1834], ["C", 0.0, 0.0, 0.1834], ["C", 0.1667, 0.3333, 0.1834], ["C", 0.3333, 0.6667, 0.1834], ["C", 0.3333, 0.1667, 0.1834], ["C", 0.5, 0.5, 0.1834], ["C", 0.6667, 0.8333, 0.1834], ["C", 0.5, 1.0, 0.1834], ["C", 0.6667, 0.3333, 0.1834], ["C", 0.8333, 0.6667, 0.1834], ["C", 0.8333, 0.1667, 0.1834], ["Si", 1.0, 0.5, 0.2258], ["Si", 0.1667, 0.8333, 0.2258], ["Si", 0.0, 0.0, 0.2258], ["Si", 0.1667, 0.3333, 0.2258], ["Si", 0.3333, 0.6667, 0.2258], ["Si", 0.3333, 0.1667, 0.2258], ["Si", 0.5, 0.5, 0.2258], ["Si", 0.6667, 0.8333, 0.2258], ["Si", 0.5, 1.0, 0.2258], ["Si", 0.6667, 0.3333, 0.2258], ["Si", 0.8333, 0.6667, 0.2258], ["Si", 0.8333, 0.1667, 0.2258], ["C", 0.1667, 0.6667, 0.24], ["C", 0.3333, 0.0, 0.24], ["C", 0.1667, 0.1667, 0.24], ["C", 0.3333, 0.5, 0.24], ["C", 0.5, 0.8333, 0.24], ["C", 0.5, 0.3333, 0.24], ["C", 0.6667, 0.6667, 0.24], ["C", 0.8333, 0.0, 0.24], ["C", 0.6667, 0.1667, 0.24], ["C", 0.8333, 0.5, 0.24], ["C", 0.0, 0.8333, 0.24], ["C", 0.0, 0.3333, 0.24], ["H", 0.1667, 0.6667, 0.264], ["H", 0.3333, 0.0, 0.264], ["H", 0.1667, 0.1667, 0.264], ["H", 0.3333, 0.5, 0.264], ["H", 0.5, 0.8333, 0.264], ["H", 0.5, 0.3333, 0.264], ["H", 0.6667, 0.6667, 0.264], ["H", 0.8333, 0.0, 0.264], ["H", 0.6667, 0.1667, 0.264], ["H", 0.8333, 0.5, 0.264], ["H", 0.0, 0.8333, 0.264], ["H", 0.0, 0.3333, 0.264], ["La", 0.1248, 0.9945, 0.9276], ["La", 0.4858, 0.797, 0.7663], ["O", 0.5125, 0.4937, 0.6516], ["N", 0.3746, 0.0253, 0.9148], ["O", 0.6964, 0.8303, 0.7989], ["O", 0.1529, 0.9658, 0.7019], ["O", 0.1615, 0.6966, 0.8396], ["La", 0.1151, 0.0646, 0.8252], ["O", 0.82, 0.6493, 0.9606], ["O", 0.2475, 0.3126, 0.7671], ["O", 0.7447, 0.1805, 0.9112], ["O", 0.5137, 0.019, 0.963], ["O", 0.8226, 0.3235, 0.7099], ["N", 0.3224, 0.2969, 0.7051], ["N", 0.009, 0.9882, 0.6541], ["N", 0.6608, 0.3317, 0.6537], ["O", 0.2193, 0.7353, 0.8996], ["N", 0.4959, 0.5644, 0.7594], ["Ta", 0.6229, 0.6644, 0.681], ["La", 0.5564, 0.0886, 0.8742], ["N", 0.9241, 0.7325, 0.8335], ["La", 0.6951, 0.4619, 0.7584], ["La", 0.9439, 0.1934, 0.8812], ["O", 0.3358, 0.9181, 0.7815], ["N", 0.5836, 0.4897, 0.8129], ["La", 0.2034, 0.6139, 0.6854], ["O", 0.3393, 0.6931, 0.9616], ["Ta", 0.2366, 0.4052, 0.9231], ["N", 0.1946, 0.5117, 0.7325], ["O", 0.0128, 0.1415, 0.7126], ["N", 0.7872, 0.1999, 0.8441], ["O", 0.5536, 0.9249, 0.8369], ["O", 0.3682, 0.6025, 0.8102], ["Ta", 0.4845, 0.0898, 0.7988], ["Ta", 0.3478, 0.4695, 0.729], ["O", 0.8183, 0.7936, 0.7024], ["O", 0.3537, 0.8607, 0.7042], ["O", 0.9968, 0.0017, 0.9645], ["O", 0.6682, 0.3213, 0.9646], ["La", 0.2783, 0.1145, 0.7461], ["La", 0.8652, 0.9116, 0.7537], ["N", 0.5265, 0.8742, 0.9111], ["N", 0.4483, 0.6255, 0.6992], ["La", 0.472, 0.3961, 0.8658], ["O", 0.1884, 0.2327, 0.9028], ["La", 0.8684, 0.4569, 0.9287], ["O", 0.8375, 0.9806, 0.9126], ["O", 0.9163, 0.4751, 0.7725], ["O", 0.1905, 0.8448, 0.9614], ["Ta", 0.9842, 0.8208, 0.6793], ["Ta", 0.728, 0.6907, 0.8213], ["La", 0.9783, 0.3145, 0.7528], ["O", 0.8922, 0.0116, 0.844], ["Ta", 0.0502, 0.7465, 0.866], ["N", 0.1584, 0.3297, 0.6548], ["La", 0.6485, 0.6672, 0.9272], ["O", 0.8213, 0.1483, 0.6513], ["O", 0.0918, 0.9598, 0.7787], ["N", 0.4039, 0.5324, 0.8996], ["O", 0.0845, 0.4198, 0.9063], ["N", 0.6474, 0.8102, 0.6537], ["Ta", 0.499, 0.3199, 0.6813], ["O", 0.8263, 0.6914, 0.7771], ["Ta", 0.1386, 0.1781, 0.6788], ["N", 0.1639, 0.8258, 0.6534], ["O", 0.67, 0.9258, 0.7337], ["O", 0.4767, 0.1503, 0.7026], ["La", 0.0567, 0.7069, 0.7908], ["O", 0.482, 0.9911, 0.6505], ["O", 0.9778, 0.6493, 0.7003], ["O", 0.6698, 0.8471, 0.9638], ["O", 0.2819, 0.3163, 0.8306], ["O", 0.0134, 0.5058, 0.9649], ["O", 0.8359, 0.6669, 0.6512], ["O", 0.1324, 0.9453, 0.871], ["O", 0.6429, 0.0684, 0.7848], ["O", 0.5708, 0.3279, 0.9067], ["Ta", 0.3947, 0.4525, 0.7963], ["Ta", 0.3252, 0.9768, 0.6767], ["N", 0.6565, 0.487, 0.7012], ["O", 0.4984, 0.5112, 0.9617], ["N", 0.3367, 0.1786, 0.9611], ["Ta", 0.4914, 0.1901, 0.9404], ["La", 0.679, 0.0514, 0.6903], ["La", 0.3856, 0.699, 0.8627], ["O", 0.8217, 0.1532, 0.9651], ["O", 0.9182, 0.118, 0.7878], ["O", 0.4288, 0.1347, 0.8363], ["N", 0.98, 0.4885, 0.6536], ["Ta", 0.7605, 0.048, 0.8193], ["N", 0.3255, 0.1586, 0.6541], ["O", 0.6387, 0.6719, 0.8591], ["N", 0.4878, 0.2307, 0.7741], ["Ta", 0.7073, 0.0077, 0.9351], ["Ta", 0.3437, 0.8364, 0.9314], ["Ta", 0.8304, 0.4584, 0.6814], ["O", 0.9146, 0.6516, 0.8968], ["O", 0.1776, 0.3462, 0.9635]]}, "definitions": "The barrier for holes is the channel's valence edge less the insulator's, and that for electrons is the insulator's conduction edge less the channel's. By our own rule, the glass's valence edge passes over one filled level for every 20 anions, which in oxides usually puts it 0.2 to 0.7 eV under the highest, and with nitrogen can put it further. Its conduction edge passes over up to as many empty levels that are spread over fewer than ten atoms.", "run_times": ["r²SCAN and HSE06 on the channel's crystal (8 atoms): 8 s on 16 vCPUs (Intel Xeon).", "melt, quench and vibrations of the glass with PET-MAD, 6 runs (93 atoms): 2,244 to 2,349 s each on 4 vCPUs (AMD EPYC).", "r²SCAN relaxation of the glass in the DFT code, 6 runs (93 atoms): 164 to 508 s each on 16 vCPUs (AMD EPYC, Intel Xeon).", "levels of the glass in the DFT code, once with HSE06 and twice with dielectric-dependent PBE0, 6 runs (93 atoms): 208 to 1,402 s each on 16 vCPUs (AMD EPYC, Intel Xeon).", "melt and quench of the insulator on the channel with PET-MAD, 10 runs (266 atoms): 954 to 1,816 s each on 16 vCPUs (AMD EPYC).", "r²SCAN relaxation of the stack in the DFT code, 10 runs (362 atoms): 222 to 765 s each on 16 vCPUs (Intel Xeon)."]}